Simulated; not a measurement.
{"material": "amorphous Pb₃₈Nb₃₂Bi₃₀ oxide", "nominal_atomic_percent": {"Bi": 11.41, "Nb": 12.17, "O": 61.98, "Pb": 14.45}, "how_its_cells_were_made": "The learned potential PET-MAD-S 1.6 cooled 6 melts of about 102 atoms (starting temperature 4000 to 4400 K) at 88 to 96 K/ps, with its pressure corrected to DFT's, to 45% of their starting temperature, and then to 300 K in a few ps. VASP, in r²SCAN+rVV10 without spin, then relaxed each glass's atoms and volume at 0 K. Springs kept the hot anions from pairing. So fast a quench leaves more disorder than a real glass has, and the composition may really crystallise or unmix.", "cell": "Number 1 of 6. One cell's values scatter about the glass's.", "atoms_in_the_cell": {"Bi": 12, "Nb": 12, "O": 63, "Pb": 15}, "structure": {"method": "A learned potential's quench, last relaxed in r²SCAN+rVV10 by our DFT code.", "cubic_cell_side_angstrom": 12.152, "positions_angstrom": {"Bi": [[6.1, 4.72, 3.46], [7.76, 10.93, 6.27], [3.71, 7.46, 1.6], [10.23, 0.55, 8.96], [3.48, 11.39, 1.7], [8.04, 2.78, 6.46], [2.88, 2.77, 1.64], [10.34, 6.48, 2.49], [8.37, 9.22, 9.23], [6.42, 0.88, 9.22], [10.72, 10.0, 4.14], [10.67, 7.28, 11.13]], "Nb": [[4.83, 3.85, 7.73], [10.08, 7.78, 6.5], [0.34, 3.31, 10.06], [7.24, 6.56, 6.65], [5.79, 10.07, 11.53], [4.54, 8.76, 5.24], [4.38, 4.49, 11.26], [2.71, 4.21, 4.6], [1.01, 0.86, 4.15], [7.12, 6.64, 0.19], [10.53, 3.34, 0.98], [0.35, 8.95, 1.44]], "O": [[8.2, 6.68, 1.77], [9.62, 8.0, 4.2], [8.96, 3.5, 0.04], [7.98, 8.32, 6.43], [1.64, 0.6, 2.4], [2.74, 3.56, 11.11], [0.09, 3.15, 12.11], [11.59, 10.57, 1.16], [10.61, 1.52, 1.41], [7.0, 6.27, 4.61], [9.07, 10.98, 8.25], [1.26, 3.7, 8.37], [11.7, 7.01, 6.05], [3.56, 0.76, 8.29], [4.44, 8.33, 3.42], [8.88, 10.9, 4.08], [0.09, 7.64, 2.83], [1.0, 2.7, 4.68], [7.72, 0.83, 5.7], [6.67, 8.28, 11.5], [5.69, 6.79, 1.48], [4.31, 5.22, 4.42], [0.92, 8.09, 12.01], [10.27, 0.03, 10.95], [6.63, 3.06, 4.72], [6.91, 6.68, 8.52], [10.77, 3.01, 9.58], [10.04, 7.91, 8.35], [11.44, 0.15, 4.29], [1.84, 5.2, 5.95], [3.62, 3.1, 6.44], [2.88, 8.94, 5.9], [2.0, 9.4, 2.11], [10.52, 9.63, 6.18], [9.74, 9.25, 10.79], [3.87, 6.22, 11.07], [3.85, 5.42, 8.26], [4.02, 1.19, 0.97], [6.18, 4.76, 6.89], [5.47, 10.34, 5.44], [6.23, 11.45, 7.87], [2.42, 11.26, 12.01], [10.51, 8.07, 0.99], [9.92, 2.45, 5.41], [10.36, 3.85, 2.78], [4.44, 4.14, 0.98], [11.07, 5.42, 0.64], [5.14, 3.51, 9.67], [5.95, 2.17, 7.53], [7.34, 10.82, 10.74], [0.46, 5.25, 10.35], [4.61, 10.62, 10.2], [5.67, 11.05, 0.89], [6.45, 5.08, 11.52], [1.04, 1.49, 9.92], [2.15, 0.04, 5.25], [1.83, 4.94, 3.2], [8.73, 6.39, 11.17], [3.61, 2.64, 3.66], [8.37, 1.56, 8.8], [9.02, 5.95, 6.52], [5.35, 7.55, 6.46], [4.1, 8.95, 0.15]], "Pb": [[2.49, 9.43, 10.79], [5.06, 1.42, 5.26], [1.4, 7.26, 4.75], [7.49, 8.23, 3.47], [3.23, 1.08, 10.63], [1.17, 5.43, 0.28], [4.06, 10.85, 7.79], [9.26, 1.09, 3.63], [4.83, 7.34, 8.87], [8.35, 4.27, 10.21], [1.53, 5.87, 8.14], [9.27, 10.8, 0.22], [0.09, 0.46, 0.16], [1.71, 1.64, 7.4], [11.24, 4.11, 4.93]]}}, "density": {"method": "The volume that VASP's r²SCAN+rVV10 gave after the learned potential's quench.", "known_error": "It was 4% from the measured density (root mean square) in 45 oxide glasses and dense films.", "g_per_cm3": 7.16}, "thermal_conductivity": {"method": "Calculated by the harmonic theory of Allen and Feldman, in r²SCAN+rVV10 without spin, by our plane-wave PAW DFT code. That relaxed the cell's atoms again at its volume, to 0.003 eV/Å, and found its force constants by perturbation theory, at 500 eV and Γ. They were interpolated to 4×4×4 wavevectors, with the long-ranged forces of the Born charges. A mode's diffusivity sums its couplings to the others by the heat flux, and we gave that sum's delta function a Gaussian's standard deviation of 0.76 meV, which is four spacings of the lower half of the modes. The modes have Bose–Einstein statistics, and the structure is frozen at every temperature. Anharmonicity, the long free paths of sound waves, any electrons' heat and a film's interfaces are left out.", "known_error": "It usually reads low, and it failed its check on films. For about 55 bulk oxide glasses at room temperature, it gave a median 0.8 of the measured value, and 0.65 to 1.1 for eight in ten. About a quarter of those were measured as diffusivities, which we multiplied by our own heat capacities. For 19 oxide and nitride films the median was 0.8 too, but that range was 0.5 to 1.6, and it predicted the changes between one laboratory's films no better than assuming none. In–Zn and In–Ga–Zn oxides read 0.45 to 0.75, and no oxide of Hf or Zr could be checked. Other temperatures are nearly unchecked, and the cold values can be much lower still, as Si₃N₄'s was at 100 K.", "cautions": ["Some of these results are doubtful; see the notes after them."], "at_300_k_w_per_m_k": 0.476, "along_x_y_and_z_at_300_k_w_per_m_k": [0.507, 0.46, 0.462], "by_temperature_w_per_m_k": {"100 K": 0.284, "150 K": 0.358, "200 K": 0.412, "250 K": 0.449, "300 K": 0.476, "400 K": 0.511, "500 K": 0.53, "600 K": 0.541}, "notes_on_the_results": {"cautions": ["In this cell, some interpolated modes away from Γ are imaginary, and are left out."]}}, "dielectric_response": {"method": "Perturbation theory in r²SCAN+rVV10 by our DFT code, on a shifted 2×2×2 mesh, with the ions' part from the harmonic modes at Γ. One soft mode can dominate that part in a cell.", "known_error": "These weren't themselves checked against measurements. In 356 oxide cells both constants were a median 2% above those of a method in VASP, whose static constant erred by about 25% against measured oxides. That one was 1.6 to 1.8 times too high for five of nine films with much La or Zr, and only 0.4 to 0.6 of the four highest measured constants, those of Nb₂O₅, SrTa₂O₆, LaLuO₃ and a bismuth borate.", "electronic_dielectric_constant": 4.8, "static_dielectric_constant": 36.4, "mean_born_charges_e": {"Bi": 4.06, "Nb": 5.5, "O": -2.56, "Pb": 3.08}}, "run_times": ["r²SCAN+rVV10 relaxation, perturbation theory with a field and Allen–Feldman sums in our DFT code (102 atoms): 1,128 s on 16 vCPUs (AMD EPYC)."]}